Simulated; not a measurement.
{"material": "amorphous Sn₅₆Si₂₀Mg₁₉Ga₅ oxide", "nominal_atomic_percent": {"Ga": 1.8, "Mg": 6.82, "O": 64.09, "Si": 7.18, "Sn": 20.11}, "how_its_cells_were_made": "The learned potential PET-MAD-S 1.6 cooled 6 melts of about 99 atoms (starting temperature 3200 to 3700 K) at 71 to 82 K/ps, with its pressure corrected to DFT's, to 45% of their starting temperature, and then to 300 K in a few ps. VASP, in r²SCAN+rVV10 without spin, then relaxed each glass's atoms and volume at 0 K. Springs kept the hot anions from pairing. So fast a quench leaves more disorder than a real glass has, and the composition may really crystallise or unmix.", "cell": "Number 1 of 6. One cell's values scatter about the glass's.", "atoms_in_the_cell": {"Ga": 2, "Mg": 7, "O": 64, "Si": 7, "Sn": 20}, "structure": {"method": "A learned potential's quench, last relaxed in r²SCAN+rVV10 by our DFT code.", "cubic_cell_side_angstrom": 10.725, "positions_angstrom": {"Ga": [[9.19, 4.19, 10.54], [4.32, 1.3, 4.43]], "Mg": [[3.12, 2.87, 6.6], [9.47, 10.32, 7.77], [5.78, 7.52, 4.34], [3.67, 6.79, 1.04], [3.56, 1.67, 1.17], [1.1, 10.59, 0.68], [1.07, 5.85, 9.05]], "O": [[1.64, 9.3, 4.0], [1.77, 1.53, 10.7], [10.27, 0.69, 1.53], [7.74, 4.38, 9.24], [0.27, 7.08, 4.82], [2.49, 7.42, 2.56], [7.97, 0.84, 7.21], [0.33, 5.9, 7.1], [5.0, 7.85, 6.24], [0.49, 8.65, 1.02], [9.51, 6.84, 2.56], [4.67, 0.42, 10.32], [9.51, 9.2, 3.38], [9.67, 6.08, 9.93], [7.04, 8.1, 2.77], [4.89, 5.25, 0.34], [1.24, 3.26, 5.92], [7.59, 5.48, 3.47], [4.66, 8.55, 1.36], [2.68, 0.02, 1.81], [9.04, 2.32, 10.0], [8.15, 7.55, 4.99], [2.97, 0.52, 5.52], [8.46, 9.1, 0.45], [4.01, 3.0, 4.93], [9.9, 3.2, 7.6], [3.05, 3.65, 2.19], [4.87, 6.25, 2.83], [8.21, 5.91, 7.0], [2.93, 5.53, 5.22], [5.79, 3.77, 2.9], [4.75, 10.38, 7.92], [4.93, 1.16, 2.75], [7.11, 6.74, 0.26], [7.7, 0.67, 4.52], [3.08, 9.11, 9.51], [4.68, 9.34, 4.23], [9.54, 4.58, 4.91], [10.18, 10.24, 9.63], [2.31, 9.14, 6.92], [1.19, 4.0, 9.88], [10.4, 3.94, 1.21], [5.78, 8.76, 9.7], [5.76, 5.93, 8.39], [6.0, 2.4, 0.55], [7.27, 2.97, 6.17], [7.64, 0.39, 1.84], [3.64, 2.97, 10.05], [0.77, 4.99, 3.2], [5.99, 2.47, 8.74], [0.22, 0.83, 7.03], [8.57, 2.61, 3.1], [2.0, 6.15, 0.23], [7.99, 4.34, 1.23], [3.93, 4.27, 7.66], [8.76, 8.06, 8.4], [2.92, 6.81, 8.11], [5.62, 5.44, 5.33], [7.21, 0.44, 9.76], [5.56, 0.85, 5.8], [10.21, 9.22, 6.37], [0.11, 0.97, 4.42], [0.8, 7.91, 8.88], [1.87, 2.32, 8.08]], "Si": [[0.48, 2.42, 7.11], [2.08, 2.67, 9.66], [8.52, 7.89, 3.43], [4.58, 9.76, 9.39], [7.13, 1.29, 5.87], [5.96, 1.39, 10.02], [2.27, 8.29, 8.33]], "Sn": [[4.22, 9.7, 6.18], [9.69, 7.32, 6.46], [7.57, 4.9, 5.4], [6.58, 8.61, 0.82], [9.32, 0.6, 3.28], [4.11, 4.58, 3.76], [6.71, 2.08, 2.41], [1.55, 4.57, 1.28], [0.99, 10.35, 5.55], [6.39, 5.37, 1.71], [9.38, 4.56, 2.86], [8.09, 2.65, 8.22], [4.31, 6.07, 6.83], [0.57, 7.89, 2.94], [10.02, 8.2, 10.2], [3.36, 9.24, 2.77], [0.86, 5.18, 5.26], [7.67, 6.4, 8.95], [8.88, 0.45, 0.16], [5.03, 4.25, 9.35]]}}, "density": {"method": "The volume that VASP's r²SCAN+rVV10 gave after the learned potential's quench.", "known_error": "It was 4% from the measured density (root mean square) in 45 oxide glasses and dense films.", "g_per_cm3": 5.26}, "thermal_conductivity": {"method": "Calculated by the harmonic theory of Allen and Feldman, in r²SCAN+rVV10 without spin, by our plane-wave PAW DFT code. That relaxed the cell's atoms again at its volume, to 0.003 eV/Å, and found its force constants by perturbation theory, at 500 eV and Γ. They were interpolated to 4×4×4 wavevectors, with the long-ranged forces of the Born charges. A mode's diffusivity sums its couplings to the others by the heat flux, and we gave that sum's delta function a Gaussian's standard deviation of 1.2 meV, which is four spacings of the lower half of the modes. The modes have Bose–Einstein statistics, and the structure is frozen at every temperature. Anharmonicity, the long free paths of sound waves, any electrons' heat and a film's interfaces are left out.", "known_error": "It usually reads low, and it failed its check on films. For about 55 bulk oxide glasses at room temperature, it gave a median 0.8 of the measured value, and 0.65 to 1.1 for eight in ten. About a quarter of those were measured as diffusivities, which we multiplied by our own heat capacities. For 19 oxide and nitride films the median was 0.8 too, but that range was 0.5 to 1.6, and it predicted the changes between one laboratory's films no better than assuming none. In–Zn and In–Ga–Zn oxides read 0.45 to 0.75, and no oxide of Hf or Zr could be checked. Other temperatures are nearly unchecked, and the cold values can be much lower still, as Si₃N₄'s was at 100 K.", "at_300_k_w_per_m_k": 0.816, "along_x_y_and_z_at_300_k_w_per_m_k": [0.829, 0.749, 0.87], "by_temperature_w_per_m_k": {"100 K": 0.428, "150 K": 0.586, "200 K": 0.692, "250 K": 0.765, "300 K": 0.816, "400 K": 0.878, "500 K": 0.913, "600 K": 0.934}}, "dielectric_response": {"method": "Perturbation theory in r²SCAN+rVV10 by our DFT code, on a shifted 2×2×2 mesh, with the ions' part from the harmonic modes at Γ. One soft mode can dominate that part in a cell.", "known_error": "These weren't themselves checked against measurements. In 356 oxide cells both constants were a median 2% above those of a method in VASP, whose static constant erred by about 25% against measured oxides. That one was 1.6 to 1.8 times too high for five of nine films with much La or Zr, and only 0.4 to 0.6 of the four highest measured constants, those of Nb₂O₅, SrTa₂O₆, LaLuO₃ and a bismuth borate.", "electronic_dielectric_constant": 3.59, "static_dielectric_constant": 12.4, "mean_born_charges_e": {"Ga": 2.98, "Mg": 2.19, "O": -1.95, "Si": 3.34, "Sn": 3.99}}, "run_times": ["r²SCAN+rVV10 relaxation, perturbation theory with a field and Allen–Feldman sums in our DFT code (100 atoms): 641 s on 16 vCPUs (AMD EPYC)."]}